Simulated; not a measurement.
{"formula": "CuMg2AlSe4", "space_group": "I-42m", "property": "point defect", "of": {"defect": "Mg vacancy"}, "method": {"name": "r²SCAN supercell at one k-point, searched from several starting structures in PBEsol, corrected for its size, and set against HSE06's band edges", "program": "VASP 6.6.1, with our DFT code for the band edges and the permittivity, and pydefect 0.10.1 for the correction", "known_error": "This sort of defect wasn't checked systematically, but donors' levels deeper than 0.1 eV were 0.4 eV from measured ones on average, and anion vacancies' 0.6 eV; formation energies were 0.5 eV off for Schottky and Frenkel pairs, nearly all in halides, and a like calculation of neutral oxygen vacancies was 0.8 eV off."}, "notes": ["Charges from +4 to −2 were calculated, in a supercell of 48 atoms whose images lie 10.8 Å apart. There, at one mean-value k-point, away from Γ, VASP relaxed 25 defect structures with PBEsol, and then, with r²SCAN, the best at each charge that the defect held. A relaxation stops, often at its first step in the second functional, once it is predicted to gain under 4 meV more in the first or 8 meV in the second, and that gain is counted. One that runs out of steps may have up to 50 meV left. The size correction (after Kumagai and Oba) uses a static permittivity of 7.5 to 7.7 by axis.", "The remaining notes are on the crystal's structure and ground state.", "r²SCAN puts Cu's and Ag's filled d levels too high, so such a compound's gap is typically 0.6 to 1.1 eV too narrow, and can close."], "caution": "Some of these results are doubtful; see the notes after them.", "values": {"host_band_gap_eV": 2.72, "stable_charges": null, "transition_levels": [{"charges": "0/-1", "above_valence_band_eV": null, "below_conduction_band_eV": null}, {"charges": "-1/-2", "above_valence_band_eV": null, "below_conduction_band_eV": null}], "formation_energy_with_fermi_level_at_valence_band_top_eV": {"+2": 2.13, "0": null, "-1": null, "-2": null}, "formation_energy_with_fermi_level_in_mid_gap_eV": null, "growth_for_these_energies": {"favours_the_defect": "most", "chemical_potentials_from_elements_at_0_K_eV": {"Mg": -2.89}, "in_equilibrium_with": ["the phases into which the crystal would decompose, in its place", "solid MgSe from the Materials Project", "solid CuAlSe₂ from the Materials Project", "solid Cu₂AlSe₃ from OQMD", "solid MgAl₂Se₄ (structure by analogy)"]}, "opposite_growth": {"chemical_potentials_from_elements_at_0_K_eV": {"Mg": -2.15}, "in_equilibrium_with": ["the phases into which the crystal would decompose, in its place", "elemental Cu", "solid CuAlSe₂ from the Materials Project", "solid MgAl₂Se₄ (structure by analogy)"], "adds_to_formation_energy_eV": 0.74}, "unpaired_electrons": {"0": 2, "-1": null, "-2": null}}, "structure": {"cell": {"a": 5.767, "c": 11.493}, "sites": [["Cu", "2a", 0, 0, 0], ["Mg", "4d", 0, 0.5, 0.25], ["Al", "2b", 0, 0, 0.5], ["Se", "8i", 0.2457, 0.2457, 0.3844]], "relaxed_in": "r²SCAN", "starting_structure": "a calculated one from the Alexandria database"}, "ground_state": {"method": "r²SCAN", "program": "our DFT code", "energy_above_hull_meV_per_atom": 18, "magnetic_order": "none"}, "notes_on_the_results": {"notes": ["Aligned by the mean electrostatic potential, HSE06's valence-band top lies 0.74 eV below r²SCAN's, and its conduction-band bottom 0.04 eV above r²SCAN's, whose gap is 1.94 eV with the supercell's settings. Unless it is said below, a deep level stays put while those edges move, so its depth changes by that edge's shift.", "It isn't known whether the defect can turn positive.", "At a charge of −2, its 4 nearest Se (at first 2.56 Å away) move about 0.1 Å inwards. At a charge of −1, with one unpaired electron and 70% of the atoms' spin on four Cu and two Se, its 4 nearest Se (at first 2.56 Å away) move about 0.1 Å inwards. At a charge of 0, with two unpaired electrons and 70% of the atoms' spin on four Cu and three Se, its 4 nearest Se (at first 2.56 Å away) move about 0.1 Å inwards.", "These energies put the crystal 18 meV per atom above its competing phases of other formulas, which is within the functional's error, so it is taken as level with them, which narrows the chemical potentials' range or fixes them.", "At a charge of 0 at least one starting structure didn't settle, or rearranged the whole cell, and is left out. At a charge of 0 or above, the vacancy's holes can bond the anions around it in many ways. So further starting structures brought those anions together, or moved one towards the empty site. The most promising new structures, if any, were also relaxed in r²SCAN, and count where it finds them clearly lower. A still lower one isn't ruled out.", "This method gives each carrier all of its band edge's move from r²SCAN to HSE06, or none of it, though a carrier may really take a part. Carriers that several atoms near the defect share are given none, which may leave the calculated state too low at a charge of +4, +3, +1, 0 and −1. Carriers in a wide orbital are given all of it, which raises the calculated state by 1.5 eV at a charge of +4, and may be too much. So the energy at a charge of +4, +3, 0 or −1 turns on that, and isn't settled. That leaves the list of stable charges and the levels (0/−1) and (−1/−2) unsettled.", "With the Fermi level at the conduction-band bottom, Cu on Mg's site and a distant vacancy of Cu together seem to cost less, so there this vacancy may turn into such a pair.", "With the Fermi level near enough to the conduction-band bottom its energy is below zero, so it would form until it had pushed the Fermi level back.", "Each charge's spin was chosen at a k-point that splits degenerate levels, and in PBEsol unless another came close there, so a higher one may be the true one. HSE06 often makes so wide a gap too narrow, by a few tenths of an eV or, in the widest, by over 2 eV, so levels may lie further from one edge or both than is given, and one just inside the true gap may be missed. The edges' error also passes into the formation energies of charged states, and of those with a shallow or localised carrier.", "Separate calculations, on this crystal or similar ones, suggest that, at a charge of +4, +1, −1 or −2, the vacancy may have a lower structure than this search found, in which an atom of another element has left its own site for the empty one. So the values that this is estimated to change most aren't given, and others may be off by some tenths of an eV. The other values and notes are for the structures that were found, which may persist behind a barrier that wasn't calculated."]}, "run_times": {"this_property": ["Our DFT code, r²SCAN single point (8 atoms, 75 k-points): 10 s on 4 vCPUs (AMD EPYC).", "Our DFT code, HSE06 single point with band energies (8 atoms, 75 k-points, bands at 2 k-points): 40 s on 16 vCPUs (AMD EPYC).", "Our DFT code, r²SCAN single point with band energies (8 atoms, 5×5×5 k-mesh, bands at 4 k-points): 11 s on 4 vCPUs (AMD EPYC).", "Our DFT code, r²SCAN DFPT Γ-point phonons, permittivity and Born charges with their ground state (8 atoms, 75 k-points, further k-points of its own for the field's response): 34 s on 16 vCPUs (AMD EPYC).", "pydefect, finite-size charge corrections, 34 runs: 2 to 4 s each on 4 vCPUs (AMD EPYC), summing to 87 s.", "Its runs, timed or not, include those on the perfect crystal, and any on an element, but not those behind its hull of competing phases."]}}